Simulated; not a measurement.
{"formula": "CrV(PO4)2", "space_group": "P1", "property": "refractive index and optical absorption", "method": {"name": "r²SCAN+U by independent particles, moved to HSE06's gap, without excitons, local fields, phonons or spin–orbit coupling", "program": "dft", "known_error": "We have no test on magnets, and in our tests on 54 other crystals with direct gaps over 1.2 eV, it missed the refractive index measured below the gap by 3% on average."}, "notes": ["HSE06 can hold up moments and open a false gap in a compound that is really a metal, as many with one d electron or a mixed valence are.", "The onsets share the error of HSE06's gap. In our tests on 44 magnetic insulators of 3d metals, HSE06 missed the measured gap, mostly an edge of absorption, by 0.7 eV on average, and was usually too wide.", "Coordinates of k are in the reciprocal axes of the conventional cell.", "The remaining notes are on the crystal's structure and ground state.", "In our tests on oxides, the gap in r²SCAN with a U missed measured ones by 0.5 eV on average, and was about as often too wide as too narrow.", "r²SCAN+U can choose the wrong magnetic order, or give one to a crystal that really has none.", "With a U, an order of the d orbitals can distort a crystal far more than it really does."], "caution": "Some of these results are doubtful; see the notes after them.", "values": {"refractive_index_at_long_wavelengths": 1.83, "electronic_permittivity": 3.34, "refractive_index_at_589_nm": 1.89, "refractive_index_at_589_nm_by_polarisation": {"at 61° from a": 1.87, "at 55° from c": 1.88, "at 29° from a": 1.92}, "birefringence_at_long_wavelengths": 0.074, "birefringence_at_589_nm": 0.052, "abbe_number": null, "onset_of_direct_absorption_at_1_per_μm_eV": 2.36, "onset_above_band_gap_eV": 0.05, "onset_of_direct_absorption_at_10_per_μm_eV": 3.89, "direct_absorption_at_589_nm_per_μm": 0, "efficiency_of_an_ideal_solar_cell_0.5_μm_thick_by_direct_absorption_percent": 10.9}, "structure": {"cell": {"a": 8.261, "b": 8.307, "c": 8.317, "alpha": 61.66, "beta": 62.05, "gamma": 62.02}, "sites": [["Cr", "1a", 0, 0, 0], ["Cr", "1a", 0.1423, 0.1399, 0.1419], ["Cr", "1a", 0.6413, 0.6408, 0.6404], ["V", "1a", 0.2851, 0.281, 0.2805], ["V", "1a", 0.4967, 0.5007, 0.5007], ["V", "1a", 0.7847, 0.7805, 0.7814], ["P", "1a", 0.0941, 0.6867, 0.3888], ["P", "1a", 0.1868, 0.5987, 0.8916], ["P", "1a", 0.39, 0.095, 0.6877], ["P", "1a", 0.5976, 0.8894, 0.185], ["P", "1a", 0.6887, 0.3889, 0.0954], ["P", "1a", 0.8908, 0.1857, 0.5975], ["O", "1a", 0.0346, 0.6383, 0.8142], ["O", "1a", 0.0457, 0.2003, 0.3919], ["O", "1a", 0.079, 0.894, 0.235], ["O", "1a", 0.1365, 0.5339, 0.3149], ["O", "1a", 0.1459, 0.7531, 0.9635], ["O", "1a", 0.2002, 0.3921, 0.0465], ["O", "1a", 0.2362, 0.0775, 0.8938], ["O", "1a", 0.2478, 0.6469, 0.4648], ["O", "1a", 0.3165, 0.1372, 0.5326], ["O", "1a", 0.3906, 0.0429, 0.2011], ["O", "1a", 0.3932, 0.5801, 0.7397], ["O", "1a", 0.4625, 0.2498, 0.6494], ["O", "1a", 0.535, 0.3132, 0.135], ["O", "1a", 0.5447, 0.8898, 0.7024], ["O", "1a", 0.5786, 0.7359, 0.3932], ["O", "1a", 0.638, 0.8139, 0.0342], ["O", "1a", 0.6493, 0.459, 0.2498], ["O", "1a", 0.7031, 0.5442, 0.8894], ["O", "1a", 0.7371, 0.392, 0.5796], ["O", "1a", 0.7522, 0.962, 0.147], ["O", "1a", 0.8156, 0.0325, 0.637], ["O", "1a", 0.8884, 0.7029, 0.5421], ["O", "1a", 0.8957, 0.235, 0.0761], ["O", "1a", 0.9644, 0.1447, 0.7517]], "relaxed_in": "r²SCAN+U (U = 1 eV on Cr and 1 eV on V)", "starting_structure": "a calculated one from the Alexandria database"}, "ground_state": {"method": "r²SCAN+U", "program": "dft", "energy_above_hull_meV_per_atom": 57, "magnetic_order": "ferrimagnetic", "kind_of_order_is_decided_in_this_method": false}, "notes_on_the_results": {"notes": ["Every transition is moved up by 1.40 eV, which makes the least direct gap 2.35 eV, as in HSE06. The band gap in HSE06 is 2.31 eV, and without phonons nothing is absorbed between the two.", "The transition across r²SCAN+U's least direct gap, at the zone-boundary point k = (0.5, 0, 0.5), is forbidden or nearly so: its Kane energy 2|p|²/m is under 0.01 eV. No transition at that point up to 3.0 eV higher has a mean Kane energy of 1 eV.", "Some polarisation reaches 1 per μm at 2.35 eV, but from 3.39 to 3.58 eV none does, and only at 3.75 eV do they all. The first polarisation lies at 51° from c and the last at 52° from b, 67° apart. In between, the strongest absorption falls back to 0.03 per μm, at 3.52 eV.", "Up to 9 eV, the mean ε₂, smoothed by 0.1 eV, has peaks of 0.36 at 2.8 eV, 1.0 at 3.9 eV and 2.8 at 7.7 eV.", "The mean index doesn't rise from 656 nm to 486, where it is 1.87 and 1.87, so it has no Abbe number.", "Sunlight (AM1.5G) offers 8.8 mA/cm² above the band gap of 2.31 eV, of which a film 500 nm thick on a mirror, with no reflection at its front, absorbs 5.9. With only the radiative loss of a perfect absorber with that gap, a film's efficiency would be 10.9%. That is as uncertain as the absorption near the edge.", "The shift exceeds the gap that it corrects, so the strength of the absorption near the edge is uncertain. Where that absorption is strong, the index is uncertain too, even at long wavelengths. In a magnet one shift for all transitions is crude, and those within an ion's own shell, which colour many such crystals, are missing.", "A weaker band lies below the main absorption, and the onset at 1 per μm may be either's.", "The remaining notes are on the crystal's structure and ground state.", "The crystal's structure is within 0.1 Å of space group R3.", "The crystal's relaxation began in space group R3 with 36 atoms in the primitive cell, and didn't keep that symmetry.", "The magnetic order is undecided, since the lowest states are too close to rank with confidence.", "The gap depends on the order: in r²SCAN+U and on the same k-points, another state, with opposed spins and no net moment, has a gap that is 0.05 eV wider."]}, "run_times": {"this_property": ["HSE06 single point with band energies (36 atoms, 3×3×3 k-mesh, bands at 8 k-points, spin-polarised): 6.1 min on 16 vCPUs (AMD EPYC).", "r²SCAN+U single point with independent-particle optics (36 atoms, 144 k-points, 36-point k-mesh for the optics, 254 bands, k·p interpolation between the k-points, spin-polarised): 4.4 min on 16 vCPUs (AMD EPYC).", "r²SCAN+U single point with independent-particle optics (36 atoms, 144 k-points, 1 k-point for the optics, 75 empty bands, spin-polarised): 8.6 min on 16 vCPUs (AMD EPYC).", "Together these used 5.1 vCPU-hours."]}}